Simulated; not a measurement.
{"formula": "BiFePtO6", "space_group": "P-31c", "property": "electric field gradients and quadrupole couplings", "method": {"name": "r²SCAN+U (U = 2.5 eV on Fe)", "program": "dft", "known_error": "In our tests on 74 crystals, none a known magnet or with a U, 83 quadrupole couplings lay typically 10% from the measured ones, but small ones can be far off, and in four salts with nearly degenerate d orbitals Fe's Mössbauer splittings were mostly 1.6 to 3 times too large."}, "notes": ["The gradients are for atoms at rest. Vzz is the tensor's principal value of largest size. A coupling is the size of eQVzz/h, for the isotope's tabulated quadrupole moment Q (Stone, IAEA, INDC(NDS)-0833, 2021, and for Bi arXiv:2503.19488). The gradients are calculated with harder PAW data than usual, which can change the gradients at elements other than Bi by about a tenth.", "Spin–orbit coupling is left out, which can move the gradients at and beside Bi and Pt. In our tests it moved some heavy elements' by next to nothing, and Bi's in Bi₂Se₃ by over half.", "The gradients are those of the magnetic state, whose order, uneven filling of the orbitals or slight distortion can give a site a gradient or an asymmetry that the structure's symmetry forbids. Where it makes a site's atoms differ, the largest is given. An NQR line leaves out the hyperfine field of that order, which would split it.", "The remaining notes are on the crystal's structure and ground state.", "r²SCAN+U can choose the wrong magnetic order, or give one to a crystal that really has none."], "caution": "Some of these results are doubtful; see the notes after them.", "structure": {"cell": {"a": 5.145, "c": 9.208}, "sites": [["Bi", "2b", 0, 0, 0], ["Fe", "2c", "1/3", "2/3", 0.25], ["Pt", "2d", "2/3", "1/3", 0.25], ["O", "12i", -0.001, 0.3517, 0.6323]], "relaxed_in": "r²SCAN+U (U = 2.5 eV on Fe)", "starting_structure": "a calculated one from the Alexandria database"}, "values": {"sites": {"Bi": {"Vzz_1e21_V_per_m2": -6.45, "asymmetry": 0.1, "Vzz_axis": "along c", "isotope": "209Bi", "quadrupole_coupling_size_MHz": 65.9, "highest_NQR_line_MHz": 11.0}, "Fe": {"Vzz_1e21_V_per_m2": 1.0, "asymmetry": 0.06}, "Pt": {"Vzz_1e21_V_per_m2": null}, "O": {"Vzz_1e21_V_per_m2": -13.4, "asymmetry": 0.75, "isotope": "17O", "quadrupole_coupling_size_MHz": 8.28, "highest_NQR_line_MHz": 2.28}}}, "ground_state": {"method": "r²SCAN+U", "program": "dft", "energy_above_hull_meV_per_atom": 74, "magnetic_order": "antiferromagnetic"}, "notes_on_the_results": {"notes": ["In 10²¹ V/m², Vzz comes out as −3.56 (asymmetry 0.15) at Pt. That isn't given as a value, since it's what is left of large parts that cancel, on which our codes have disagreed.", "Among the atoms of Bi, Vzz lies along 2 different directions.", "By Löwdin's projections, Bi's p orbital along the axis of Vzz holds 0.55 electrons, and the two across it 0.52 each on average. These counts move charge from anions to cations, so they compare only between sites with like neighbours, and to about 0.03 electron. In our tests an imbalance of under 0.2 electron followed the gradient poorly.", "At Fe and O, a coarser mesh of k-points may change the gradient by up to a quarter, or by 0.04 × 10²¹ V/m² where it is small.", "The remaining notes are on the crystal's structure and ground state.", "The electrons with a U may settle in several states, and this is the lowest that a search found in this cell.", "The crystal comes out as a metal with its U, which suits insulators: a U favours moments, and an order of charges or orbitals that would open a gap can be missed."]}, "run_times": {"this_property": ["r²SCAN+U single point with electric field gradients, 2 runs (36 atoms, spin-polarised, 800 eV cutoff): 2.0 min (128 k-points) and 6.5 min (224 k-points) on 16 vCPUs (AMD EPYC).", "r²SCAN+U single point (36 atoms, 300 k-points, spin-polarised): 2.3 min on 16 vCPUs (AMD EPYC).", "Together these used 2.9 vCPU-hours."]}}